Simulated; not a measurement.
{"formula": "Ba5V5O14", "space_group": "C2", "property": "Bader charges", "method": {"name": "r²SCAN+U (U = 1 eV on V), with Bader's analysis of the density", "program": "our DFT code", "known_error": "In our tests on over 100 crystals, our DFT code's and VASP's mean charges of an element differed by 0.01 e in the median, and by about 0.3 e at most, in perchlorates, where our DFT code's match a calculation with all the electrons."}, "notes": ["Sites are numbered by element in the order of the structure's list, and are given only where an element's atoms differ by 0.05 e or more.", "A Bader charge is not an oxidation state: in a salt it's usually smaller, and in an alloy it also counts how the atoms share the space.", "Our own script averages the atoms' charges, and gives any maximum of the density on a bond between two like atoms of a non-metal or metalloid to those atoms.", "The remaining notes are on the crystal's structure and ground state.", "In our tests on oxides, the gap in r²SCAN with a U missed measured ones by 0.5 eV on average, and was about as often too wide as too narrow.", "r²SCAN+U can choose the wrong magnetic order, or give one to a crystal that really has none."], "caution": "The crystal's structure or ground state is in some doubt; see the notes after the results.", "structure": {"cell": {"a": 10.009, "b": 5.782, "c": 12.004, "beta": 90.45}, "sites": [["Ba", "2a", 0, 0, 0], ["Ba", "4c", 0.1674, 0.5317, 0.7672], ["Ba", "4c", 0.1662, 0.5331, 0.4243], ["V", "2b", 0, 0.0288, 0.5], ["V", "4c", -0.0003, 0.0315, 0.7129], ["V", "4c", 0.1671, 0.5338, 0.1298], ["O", "4c", 0.0732, 0.2586, 0.6034], ["O", "4c", 0.0791, 0.8087, 0.599], ["O", "4c", 0.0841, 0.2816, 0.1795], ["O", "4c", 0.0826, 0.7762, 0.1972], ["O", "4c", 0.1514, 0.0359, 0.3942], ["O", "4c", 0.1659, 0.0356, 0.8075], ["O", "4c", 0.1712, 0.6029, 0.9914]], "relaxed_in": "r²SCAN+U (U = 1 eV on V)", "starting_structure": "a calculated one from the Materials Project"}, "values": {"mean_charges_e": {"Ba": 1.6, "V": 2.01, "O": -1.29}, "charges_of_unlike_sites_e": {"V1": 2.08, "V2": 1.9, "V3": 2.08, "O1": -1.32, "O2": -1.31, "O3": -1.29, "O4": -1.3, "O5": -1.32, "O6": -1.3, "O7": -1.19}, "mean_basin_volumes_Å3": {"Ba": 22.6, "V": 7.8, "O": 13.9}}, "ground_state": {"method": "r²SCAN+U", "program": "our DFT code", "energy_above_hull_meV_per_atom": 1, "magnetic_order": "ferromagnetic", "kind_of_order_is_decided_in_this_method": false}, "notes_on_the_results": {"notes": ["The remaining notes are on the crystal's structure and ground state.", "The lowest calculated mixture of competing phases rests on the fitted energy of V, with which that metal's compounds are usually off by 0.1 eV for each of its atoms, and seldom by over 0.3. Alloys and other metal-rich compounds of V are left out in r²SCAN+U, and one of them might lower the mixture.", "The magnetic order is undecided, since the lowest states are too close to rank with confidence.", "The gap depends on the order: in r²SCAN+U and on the same k-points, another state, with opposed spins and no net moment, has a gap that is 0.06 eV wider."]}, "run_times": {"this_property": ["Our DFT code, r²SCAN+U single point with Bader charges (24 atoms, 128 k-points, spin-polarised): 95 s on 16 vCPUs (AMD EPYC)."]}}